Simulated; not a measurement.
{"formula": "PbMoO4", "space_group": "I4_1/a", "property": "the optical frequencies, with the atoms that move in each", "method": {"name": "lattice dynamics at Γ, starting from the crystal as relaxed in revPBE", "program": "our DFT code", "run_in": "revPBE", "as_run": ["Our DFT code calculated the vibrations at Γ by perturbation theory in revPBE, for the relaxed crystal."], "in_general": "The harmonic frequencies at the zone centre of the primitive cell are calculated in the ground state's own method and magnetic order, for a metal or an insulator. They leave out the longitudinal shift, anharmonicity and the rest of the zone, so they can't show that a crystal is stable. Against 15 or more crystals' measurements, r²SCAN's and HSE06's highest frequency was typically 2 or 3% off, more if soft. Our DFT code gives the force constants, or VASP the forces on displaced atoms, from which our own scripts take them. The scripts impose the crystal's symmetry and the acoustic sum rule, and find the modes."}, "notes": ["Our DFT code calculated the vibrations at Γ by perturbation theory in revPBE, for the relaxed crystal."], "values": {"lowest_optical_vibration_at_Γ_in_cm⁻¹": 28, "highest_vibration_at_Γ_without_the_longitudinal_shift_in_cm⁻¹": 851}, "structure": {"origin_choice": 2, "cell": {"a": 5.561, "c": 12.538}, "sites": [["Pb", "4a", 0, 0.25, 0.125], ["Mo", "4b", 0, 0.25, 0.625], ["O", "16f", 0.1308, 0.0152, 0.7036]], "relaxed_in": "revPBE", "starting_structure": "a measured one from the Crystallography Open Database"}, "notes_on_the_results": {"notes": ["Optical vibrations at Γ in cm⁻¹, each with the element that has the largest share of its kinetic energy: 28 (43% Pb), 36 (×2, 92% Pb), 42 (82% Pb), 48 (×2, 36% Pb), 79 (59% Mo), 97 (×2, 48% Mo), 106 (×2, 91% O), 156 (100% O), 169 (×2, 84% O), 209 (100% O), 259 (84% O), 290 (×2, 81% O), 296 (99% O), 300 (100% O), 338 (96% O), 340 (×2, 90% O), 351 (97% O), 359 (100% O), 729 (×2, 76% O), 737 (80% O), 737 (×2, 76% O), 759 (75% O), 848 (100% O), 851 (100% O). In a polar crystal these are the transverse frequencies.", "Each element's frequency in cm⁻¹, if one of its atoms moved in every primitive cell, all in step, with the other atoms held, as a root mean square over sites and directions: Pb 51, Mo 380 and O 458. The root mean square of all the frequencies at Γ, with the three acoustic ones as zero, is 405 cm⁻¹."]}, "run_times": {"this_calculation": ["Our DFT code, revPBE DFPT Γ-point phonons with their ground state (12 atoms, 4×4×4 k-mesh): 98 s on 16 vCPUs (Intel Xeon)."]}}